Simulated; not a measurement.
{"formula": "SrGaH5", "space_group": "Pnma", "property": "refractive index and optical absorption", "method": {"name": "r²SCAN by independent particles, moved to HSE06's gap, without excitons, local fields, phonons or spin–orbit coupling", "program": "dft", "known_error": "In our tests on 54 crystals with direct gaps over 1.2 eV, it missed the refractive index measured below the gap by 3% on average, while Abbe numbers were about a quarter too high, and absorption near the edge was often only half the measured."}, "notes": ["The remaining notes are on the crystal's structure and ground state.", "The gap in r²SCAN is typically 20 to 30% too narrow, by our tests."], "structure": {"cell": {"a": 8.53, "b": 4.708, "c": 8.775}, "sites": [["Sr", "4c", 0.0065, 0.25, 0.1839], ["Ga", "4c", 0.1647, 0.25, 0.5835], ["H", "4c", 0.023, 0.25, 0.9118], ["H", "4c", 0.2159, 0.25, 0.41], ["H", "4c", 0.479, 0.25, 0.9028], ["H", "8d", 0.2253, 0.5235, 0.6691]], "relaxed_in": "r²SCAN", "starting_structure": "a calculated one from the Materials Project"}, "values": {"refractive_index_at_long_wavelengths": 1.87, "electronic_permittivity": 3.51, "refractive_index_at_589_nm": 1.93, "refractive_index_at_589_nm_by_polarisation": {"along a": 1.9, "along b": 1.94, "along c": 1.94}, "birefringence_at_long_wavelengths": 0.035, "birefringence_at_589_nm": 0.04, "abbe_number": 24, "onset_of_direct_absorption_at_1_per_μm_eV": 4.81, "onset_above_band_gap_eV": 0.21, "onset_of_direct_absorption_at_10_per_μm_eV": 5.1, "direct_absorption_at_589_nm_per_μm": 0, "efficiency_of_an_ideal_solar_cell_0.5_μm_thick_by_direct_absorption_percent": 0.0}, "ground_state": {"method": "r²SCAN", "program": "dft", "energy_above_hull_meV_per_atom": 24, "magnetic_order": "none"}, "notes_on_the_results": {"notes": ["Every transition is moved up by 0.68 eV, which makes the least direct gap 4.74 eV, as in HSE06. The band gap in HSE06 is 4.60 eV, and without phonons nothing is absorbed between the two.", "The transition across r²SCAN's least direct gap, at Γ, is weak: its Kane energy 2|p|²/m is 0.46 eV, as a mean over polarisations (1.4 along a, 0.00 along b and 0.01 along c). That is summed over the 2 transitions within about 0.03 eV of the lowest. The first transition at that point whose mean Kane energy is 1 eV or more lies 0.53 eV higher.", "The polarisations' onsets lie close together: their spread, from where one reaches 1 per μm to where all do, is 0.06 eV.", "Up to 12 eV, the mean ε₂, smoothed, has a peak of 7.5 at 7.2 eV.", "The onsets share the error of HSE06's gap. In our tests on crystals other than halides to which it gave 4 to 6 eV, HSE06 missed 14 measured band gaps by 0.4 eV on average, nearly always too narrow, and 28 edges of absorption by as much, either way."]}, "run_times": {"this_property": ["HSE06 single point with band energies (28 atoms, 16 k-points, bands at 2 k-points): 23 s on 16 vCPUs (AMD EPYC).", "r²SCAN single point with independent-particle optics, 2 runs (28 atoms, 54 k-points): 25 s (1 k-point for the optics, 67 empty bands) and 4.9 min (99 empty bands) on 4 vCPUs (AMD EPYC).", "Together these used 27 vCPU-minutes."]}}